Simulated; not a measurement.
{"formula": "NaZnSiO3(OH)", "space_group": "P2_12_12_1", "property": "lattice thermal conductivity", "of": {"temperature_K": 300}, "method": {"name": "the phonons' Boltzmann equation with three-phonon, four-phonon and isotope scattering, and wave-like tunnelling between branches, on forces from r²SCAN", "program": "The DFT code, phono3py 4.13 and FourPhonon 1.3, with our own scripts for the force constants", "known_error": "In our test of r²SCAN near 300 K on 44 crystals that are bonded in three dimensions, it lay typically 13% above single crystals' measured values and 50% above polycrystals', and one in ten was off by a factor of 2. None of those was a metal or a magnet, or held hydrogen."}, "notes": ["The crystal is taken as perfectly ordered, and any mixing of its elements on one kind of site, as in a solid solution, would usually lower the conductivity, and greatly if their masses differ widely.", "The conductivity is a mean over directions, for the perfect lattice as it is at 0 K, whether or not that survives to this temperature.", "The force constants were fitted to the forces in 70 randomly displaced supercells, with Born charges found by perturbation theory with r²SCAN.", "The strongest bonds set the cubic forces' share, which says little of a loosely held atom.", "The carriers' medians are weighted by the heat that each mode carries, and that of the free path needn't be the product of the other two. These medians follow whichever modes still carry the heat, so more scattering can raise them.", "Branches are counted from the lowest at each wavevector.", "The phonons' mesh has 175 wavevectors, and a listed mode's share of the heat is that of all its equivalent wavevectors together. The modes nearest Γ also stand for the longer waves that the mesh misses, so their shares, and those of the lowest frequencies, depend on the mesh.", "Tunnelling between branches is in the conductivity, and is left out of the shares of the heat and of the medians.", "Hydrogen's zero-point motion is large, and its effect on the force constants is left out. In our test, r²SCAN gave LiH 1.5 times its measured conductivity, and NaH 3 times a pressed pellet's.", "An element's sites are numbered in the order in which the structure lists them.", "Wavevectors q are in the reciprocal axes of the conventional cell.", "The remaining notes are on the crystal's structure and ground state.", "The gap in r²SCAN is typically 20 to 30% too narrow, by our tests."], "structure": {"cell": {"a": 5.143, "b": 7.648, "c": 9.359}, "sites": [["Na", "4a", 0.0263, 0.2085, 0.3342], ["Zn", "4a", 0.0224, 0.1102, 0.9897], ["H", "4a", 0.0252, 0.2815, 0.6232], ["Si", "4a", 0.0111, 0.4853, 0.8386], ["O", "4a", 0.0815, 0.9625, 0.8263], ["O", "4a", 0.107, 0.1683, 0.5912], ["O", "4a", 0.1321, 0.832, 0.5691], ["O", "4a", 0.1752, 0.5187, 0.3501]], "relaxed_in": "r²SCAN", "starting_structure": "a calculated one from the Materials Project"}, "values": {"conductivity_W_per_m_K": 1.9, "conductivity_by_axis_W_per_m_K": {"a": 2.3, "b": 1.7, "c": 1.8}, "isotopically_pure_conductivity_W_per_m_K": 1.9, "conductivity_in_100_nm_grains_W_per_m_K": 1.6, "conductivity_by_axis_within_one_100_nm_grain_W_per_m_K": {"a": 1.9, "b": 1.5, "c": 1.6}, "frequency_below_which_heat_is_carried_in_100_nm_grains_cm-1": {"50%": 62, "90%": 131}, "percent_of_heat_by_the_lowest_three_branches_in_100_nm_grains": 71, "lattice_thermal_diffusivity_mm2_per_s": 0.83, "isochoric_heat_capacity_MJ_per_m3_K": 2.34, "heat_carriers": {"median_free_path_nm": 16, "median_speed_km_per_s": 2.8, "median_lifetime_ps": 5.6, "percent_of_heat_capacity_that_carries_half_the_heat": 0.66}, "frequency_below_which_heat_is_carried_cm-1": {"50%": 56, "90%": 113}, "percent_of_heat_by_frequency_cm-1": {"0 to 40": 23, "40 to 60": 31, "60 to 80": 24, "80 to 100": 8, "100 to 120": 4, "120 to 140": 2, "140 to 160": 2, "160 to 180": 1, "over 180": 5}, "percent_of_heat_by_branch": {"1": 24, "2": 33, "3": 18, "4": 5, "5": 3, "6": 2, "7 to 96": 14}, "modes_that_carry_the_most_heat": [{"branch": 2, "at": "q = (1/7, 1/5, 1/5)", "equivalent_wavevectors": 8, "frequency_cm-1": 48, "speed_km_per_s": 3.1, "lifetime_ps": 11, "percent_of_heat": 5.5}, {"branch": 3, "at": "q = (1/7, 0, 0)", "equivalent_wavevectors": 2, "frequency_cm-1": 56, "speed_km_per_s": 5.7, "lifetime_ps": 6.7, "percent_of_heat": 3.9}, {"branch": 3, "at": "q = (1/7, 0, 1/5)", "equivalent_wavevectors": 4, "frequency_cm-1": 67, "speed_km_per_s": 5.0, "lifetime_ps": 5.7, "percent_of_heat": 3.9}, {"branch": 2, "at": "q = (1/7, 1/5, 0)", "equivalent_wavevectors": 4, "frequency_cm-1": 43, "speed_km_per_s": 3.2, "lifetime_ps": 13, "percent_of_heat": 3.9}, {"branch": 1, "at": "q = (0, 0, 1/5)", "equivalent_wavevectors": 2, "frequency_cm-1": 20, "speed_km_per_s": 3.2, "lifetime_ps": 29, "percent_of_heat": 3.7}, {"branch": 2, "at": "q = (1/7, 0, 0)", "equivalent_wavevectors": 2, "frequency_cm-1": 30, "speed_km_per_s": 3.1, "lifetime_ps": 19, "percent_of_heat": 3.3}, {"branch": 1, "at": "q = (1/7, 1/5, 0)", "equivalent_wavevectors": 4, "frequency_cm-1": 39, "speed_km_per_s": 2.9, "lifetime_ps": 13, "percent_of_heat": 3.0}, {"branch": 2, "at": "q = (0, 1/5, 0)", "equivalent_wavevectors": 2, "frequency_cm-1": 27, "speed_km_per_s": 3.0, "lifetime_ps": 17, "percent_of_heat": 2.5}], "heat_capacity_weighted_anharmonic_linewidth_percent_of_frequency": 3.9, "cubic_forces_at_classical_thermal_displacements_percent_of_harmonic": 17, "four_phonon_percent_of_heat_carrying_phonons_scattering": 12, "tunnelling_percent_of_conductivity": 22}, "ground_state": {"method": "r²SCAN", "program": "dft", "energy_above_hull_meV_per_atom": 0, "magnetic_order": "none"}, "notes_on_the_results": {"notes": ["The conductivity would be 12% higher without four-phonon scattering, and unchanged in the relaxation-time approximation.", "Our own correction for the longest sound waves, which phono3py's mesh samples poorly, gives 14% of the conductivity.", "The grains' walls are taken to scatter every phonon. The conductivity in grains includes 0.43 W/(m K) of tunnelling, which was calculated again with the walls' scattering added to the modes' widths. The values by axis within one grain include tunnelling.", "Tunnelling isn't calculated again for the mean values without four-phonon scattering and with one isotope of each element, but is held at 0.43 W/(m K).", "By the fitted force constants, the lowest optical mode at Γ is 67 cm⁻¹, moving the atoms mostly along a, with 41% of its kinetic energy on O (23% on O3), 40% on Zn and 14% on Si; and the lowest mode of the waves that double the cell, at q = (0, 0, 1/2), is 49 cm⁻¹, moving the atoms mostly along a, with 40% of its kinetic energy on Zn, 36% on O (14% on O3) and 14% on Si. A mode can be low because its atoms are heavy, so these shares needn't show which atom is held most loosely.", "A separate calculation of its harmonic spectrum, by frozen waves, found no imaginary mode at its own wavevectors."]}, "run_times": {"this_property": ["Drawing of randomly displaced supercells: 5 s on 4 vCPUs (AMD EPYC).", "r²SCAN single point, 74 runs: from 8 s (96 atoms, 4 k-points) to 40 s (160 atoms, 4 k-points) on 16 vCPUs, summing to 18 min.", "r²SCAN DFPT permittivity and Born charges with their ground state (32 atoms, 45 k-points, further k-points of its own for the field's response): 27 s on 16 vCPUs (AMD EPYC).", "phono3py and FourPhonon, phonon Boltzmann transport with three-phonon scattering and randomly sampled four-phonon processes, after a fit of force constants to given forces (32 atoms, 175 three-phonon q-points): 11 min on 16 vCPUs (AMD EPYC).", "Together these used 7.7 vCPU-hours."]}}